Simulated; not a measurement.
{"property": "XPS core-level shifts at a defect", "host": "rutile TiO₂", "formula": "TiO2", "space_group": "P4_2/mnm", "defect": "Rh on a site of Ti", "symbol": "Rh_Ti(-1)", "charge": -1, "series": ["Core-level shifts of the host's atoms around a guest on a site of Ti in rutile TiO₂"], "method": "Every value is calculated by DFT, and not measured, in the plane-wave PAW program VASP 6.6.1. The cell has 144 sites, on a lattice from r²SCAN in our DFT code, with one mean-value k-point, a cutoff of 410 eV and the PAW files O, Rh_pv and Ti_sv. The start is the lowest state of this charge in an earlier search of many sites, shapes and spins, in r²SCAN and HSE06. Its relaxation is in the meta-GGA r²SCAN, as a closed shell. That state's bonds, charges and core levels are used to choose at most three atoms, within 5.5 Å of the defect. On that structure, r²SCAN, the screened hybrid HSE06 and the GGA PBEsol give each one's binding energy as the difference of two total energies (ΔSCF), without and with a whole core hole. Its electron leaves the cell, the valence electrons relax, and the atoms and the other core electrons are held. The hole has no spin, and there is no spin–orbit coupling. Such an energy holds a constant of the PAW file, so only its shift is given, from a reference in the same supercell. Our own code aligns each cell with the perfect one by its far atoms' core levels, and takes out the potential of a charged defect's images, as Kumagai and Oba's point charges (Phys. Rev. B 89, 195205) in the crystal's calculated static permittivity. Bader charges are from critic2, with the smooth valence density summed in the whole density's basins, so they can differ from all-electron ones. The warm-ups start from neutral atoms' density, which in a charged cell draws a harmless warning from VASP's mixer (BRMIX).", "definitions": "A positive shift is to a higher binding energy. It's that between two peaks of one sample, with one Fermi level, in the limit of few defects. A defect that moves the Fermi level also moves all the peaks together, which isn't counted. A charged defect's own potential is counted, with no screening by free carriers or by a nearby defect of the other sign. The initial-state part is from the Kohn–Sham core level in the ground state, and the screening part is the rest, which is negative where the electrons screen the hole better than at the reference. The final state is the one that an SCF with a closed shell reached, and there are no satellites, widths or intensities. Few atoms lie beside a dilute defect, so a shift doesn't show that its peak could be seen. A small v is a vacancy.", "lab_check": "This method missed its lab check, whose mark was a mean miss of 25%. On 36 shifts of a host's atom with one or two known bonds changed, r²SCAN's mean miss was 0.63 eV, or 56% of the measured shifts' mean size (59% in HSE06 and 52% in PBEsol). Of the 34 that were measured at 0.3 eV or more, it gave 33 the right sign and 1 almost no shift, but it gave the smaller shift of Si–H in silicon the wrong sign. All are lines of O, C, Si, Ge or As, so no metal's line was checked, and none was measured at a lone defect in a bulk crystal. They are of the same bond at a surface, at an interface or in a film, where its strain, screening and charge differ. Our shift was too large in 13 of the 14 where our defect was charged (mostly O–H), and too small in 15 of the 22 where it was neutral. On 6 shifts between two forms of a guest, mostly in heavily doped or implanted samples, r²SCAN's mean miss was 2.55 eV (89%), with every sign right. Most of that miss is from two shifts in SiO₂ between forms of opposite charge, which it made about 2.5 times too large.", "known_error": "In our tests in r²SCAN, a cell about twice as large moved 35 shifts at 16 charged defects by a mean 0.02 eV (1.5% of their mean size) and at most 0.08, and 12 shifts at 6 neutral ones by a mean 0.04 eV (6%) and at most 0.15, at a deep defect in silicon. A cutoff of 600 eV with harder PAW files for the light elements moved 20 shifts by a mean 0.01 eV (0.7%). Like atoms' core levels in the perfect cells differ by up to 0.04 eV, and mostly by under 0.01, so a shift of under 0.1 eV means little. Searching 47 defects again, with three times the random moves, found a state that was over 0.1 eV lower at 5 of their 154 stable charges (3%), all in oxides.", "notes": ["Rh's own line isn't given, as this defect is the reference for Rh's other forms in this crystal."], "lines": [{"line": "O 1s", "atom": "O3", "which": "the O whose bonds the defect changes most, or one of several such, which is on or near a site of its own, 2.0 Å from the nearest part of the defect", "neighbours_in_r²SCAN": "2 Ti at 1.92 Å and 1 Rh at 2.00 Å", "Bader_charge_in_r²SCAN_e": -1.07, "against": "the line of O in the perfect crystal", "shift_eV": {"r²SCAN": 0.2, "HSE06": 0.12, "PBEsol": 0.29}, "agreement_between_methods": "The three methods agree on the sign. They span 0.17 eV, or 84% of their mean size.", "parts_in_r²SCAN_eV": {"initial_state": 0.29, "screening": -0.09}, "alignment_and_images_included_in_r²SCAN_eV": 0.03, "reference_sites_in_r²SCAN": [{"neighbours": "3 Ti at 1.95 to 1.98 Å", "Bader_charge_e": -1.17}]}, {"line": "Ti 2p", "atom": "Ti8", "which": "of the Ti at and around the defect, the one with the largest initial-state shift, which is on or near a site of its own, 2.9 Å from the nearest part of the defect", "neighbours_in_r²SCAN": "6 O at 1.89 to 2.01 Å", "Bader_charge_in_r²SCAN_e": 2.33, "against": "the line of Ti in the perfect crystal", "note": "With the hole the far atoms feel only part of the charge that they do of a hole in the perfect crystal (69% in PBEsol). So some charge may have fallen towards that hole, or another final state may lie close by, and this shift is less sure.", "shift_eV": {"r²SCAN": -0.28, "HSE06": -0.25, "PBEsol": -0.26}, "agreement_between_methods": "The three methods agree on the sign. They span 0.03 eV, or 11% of their mean size.", "parts_in_r²SCAN_eV": {"initial_state": -0.13, "screening": -0.15}, "alignment_and_images_included_in_r²SCAN_eV": 0.03, "reference_sites_in_r²SCAN": [{"neighbours": "6 O at 1.95 to 1.98 Å", "Bader_charge_e": 2.34}]}], "structure_in_r²SCAN": {"shape": "One Rh lies on a 6-fold site of Ti, with 6 O at 2.00 to 2.02 Å.", "largest_force_eV_per_Å": 0.03, "triplet_above_the_closed_shell_at_this_structure_and_k_point_eV": 1.53, "nearest_and_most_shifted_atoms": {"columns": "atom, x, y and z (Å from the defect's middle), Bader charge (e), and initial-state shift (eV; O 1s and Ti 2p) from its own site in the perfect crystal, or for one of the defect's own atoms from its reference", "rows": ["Rh1 0.000 0.000 0.000 +1.46 –", "O2 -1.414 1.415 0.000 -1.07 +0.29", "O3 1.415 -1.415 -0.001 -1.07 +0.29", "O4 0.932 0.932 1.534 -1.07 +0.24", "O5 -0.934 -0.934 1.532 -1.07 +0.24", "O6 -0.933 -0.933 -1.534 -1.07 +0.24", "O7 0.935 0.935 -1.531 -1.07 +0.24", "Ti8 0.008 0.001 -2.893 +2.33 -0.13", "Ti9 -0.010 -0.002 2.899 +2.33 -0.12", "O10 -3.197 -1.400 0.001 -1.17 +0.03", "O11 3.197 1.400 0.001 -1.17 +0.03", "O12 1.401 3.198 0.001 -1.17 +0.03", "O13 -1.400 -3.198 0.001 -1.17 +0.03", "Ti14 2.281 -2.294 1.474 +2.33 -0.07", "Ti15 -2.282 2.293 -1.474 +2.33 -0.07", "O16 -1.400 1.401 -2.952 -1.17 +0.02"]}, "primitive_cell_Å": ["0.0000 0.0000 2.9532", "4.5962 0.0000 0.0000", "0.0000 4.5962 0.0000"], "supercell_matrix": [[3, 0, 2], [-3, 2, 0], [-3, 0, 2]], "nearest_image_Å": 12.8}, "run_times": ["r²SCAN relaxation in VASP, with core levels and a triplet's single point (144 atoms): 568 s on 16 vCPUs (Intel Xeon).", "r²SCAN relaxation of the perfect cell in VASP, with core levels and Bader charges (144 atoms): 364 s on 16 vCPUs (AMD EPYC).", "r²SCAN single point in VASP, and its Bader charges in critic2, 2 runs (144 atoms): 256 to 280 s each on 16 vCPUs (AMD EPYC, Intel Xeon).", "r²SCAN single points without a core hole and with each, in VASP, from a semilocal warm-up, 3 runs (144 atoms): 408 to 2,024 s each on 16 vCPUs (AMD EPYC, Intel Xeon).", "HSE06 single point without a core hole, in VASP, from a semilocal warm-up, 2 runs (144 atoms): 1,426 to 1,657 s each on 16 vCPUs (AMD EPYC, Intel Xeon).", "HSE06 single point with a core hole, in VASP, from a semilocal warm-up, 4 runs (144 atoms): 1,649 to 14,931 s each on 16 vCPUs (AMD EPYC, Intel Xeon).", "PBEsol single points without a core hole and with each, in VASP, from a semilocal warm-up, 3 runs (144 atoms): 265 to 583 s each on 16 vCPUs (AMD EPYC).", "PBEsol single point without a core hole, in VASP, from a semilocal warm-up (144 atoms): 177 s on 16 vCPUs (AMD EPYC)."]}